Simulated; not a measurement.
{"formula": "InS", "space_group": "Pnnm", "property": "elastic stiffness", "method": {"name": "r²SCAN, from the stresses under strains of about 1% with the atoms relaxed, at 0 K", "program": "dft", "known_error": "In our tests of r²SCAN on semiconductors and insulators without moments, the bulk modulus was typically 6% from the measured one (167 crystals), and the shear modulus 4%, mostly too high (57)."}, "notes": ["The constants are the independent ones, in Voigt's notation, with x along a and y in the plane of a and b.", "The first three moduli are a polycrystal's, as Hill's means of Reuss's and Voigt's bounds, and they give the sound speeds and the Debye temperature. The hydrostatic bulk modulus is a single crystal's, in the limit of zero pressure. The minimum conductivity is Cahill's estimate of what vibrations alone would carry in the same solid fully disordered, at high temperature, and isn't the crystal's.", "An elastically stable crystal can still have unstable vibrations.", "The remaining notes are on the crystal's structure and ground state.", "The gap in r²SCAN is typically 20 to 30% too narrow, by our tests."], "caution": "Some of these results are doubtful; see the notes after them.", "values": {"bulk_modulus_GPa": 27.5, "shear_modulus_GPa": 19.5, "young_modulus_GPa": 47.3, "poisson_ratio": 0.21, "elastically_stable": true, "elastic_constants_GPa": {"C11": 20.5, "C12": 26.5, "C13": 15.9, "C22": 112, "C23": 11.0, "C33": 77.1, "C44": 18.3, "C55": 19.4, "C66": 30.1}, "density_g_per_cm3": 4.91, "hydrostatic_bulk_modulus_GPa": 19.8, "bulk_modulus_bounds_GPa": [19.8, 35.1], "shear_modulus_bounds_GPa": [15.0, 23.9], "universal_anisotropy_index": 3.7, "bulk_over_shear_modulus": 1.41, "young_moduli_along_x_y_z_GPa": [11.9, 75.9, 63.6], "linear_compressibilities_along_x_y_z_per_TPa": [50.9, -3.42, 2.96], "longitudinal_sound_speed_km_per_s": 3.3, "transverse_sound_speed_km_per_s": 1.99, "mean_sound_speed_km_per_s": 2.2, "debye_temperature_K": 225, "minimum_lattice_thermal_conductivity_W_per_m_K": 0.48}, "measured": ["Measured: density 5.2 g/cm³ (orthorhombic, 298 K).", "Measured: density 5.18 g/cm³."], "structure": {"cell": {"a": 4.706, "b": 10.657, "c": 3.964}, "sites": [["In", "4g", 0.124, 0.1194, 0], ["S", "4g", 0.0419, 0.6552, 0]], "relaxed_in": "r²SCAN", "starting_structure": "a measured one from the Crystallography Open Database"}, "ground_state": {"method": "r²SCAN", "program": "dft", "energy_above_hull_meV_per_atom": 0, "magnetic_order": "none"}, "notes_on_the_results": {"notes": ["The crystal is so anisotropic that its polycrystal's moduli are only a rough guide.", "The remaining notes are on the crystal's structure and ground state.", "Its volume ends 7% larger than in the measured structure from which it began, which is beyond the usual error."]}, "run_times": {"this_property": ["r²SCAN relaxation in a fixed cell for the elastic constants, 6 runs (8 atoms, 100 k-points): from 8 s (5 steps) to 21 s (6 steps) on 16 vCPUs, summing to 75 s.", "r²SCAN relaxation in a fixed cell for the elastic constants (8 atoms, 100 k-points, 3 steps): 10 s on 4 vCPUs (AMD EPYC).", "Together these used 21 vCPU-minutes."]}}